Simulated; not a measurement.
{"formula": "Ca2NiGe3", "space_group": "Fmmm", "property": "optical response and colour of a metal", "method": {"name": "r²SCAN", "program": "dft", "known_error": "In our tests on 21 metals, its reflectance near 633 nm missed the measured one by 4 percentage points in the median, but by 19 to 28 in copper, TiN and AuAl₂, and in an earlier test by 38 in VN."}, "notes": ["The spectrum is that of independent particles, without local fields or spin–orbit coupling. The free electrons' damping isn't calculated, but taken as 0.1 eV. The transitions between bands are smeared by 0.1 eV, and their lifetimes, which would smooth peaks and dips, are left out.", "A reflectance is a flat surface's at normal incidence, and the colour is that of its mirror reflection in daylight. They and ε are means over polarisations. The film is free-standing and has that mean ε, and the sunlight is AM1.5G. The sphere is far smaller than the wavelength, and a value for a range is a mean over photon energy.", "The lowest plasmon is taken as the first energy at which ε₁ rises through zero with an ε₂ under 2, or under 5 if that zero is sharp. The strongest peak of energy loss can lie far higher. Over 8 eV ε₁ often grazes zero, so the plasmon can be many eV wide, and another zero could have counted. Its energy hasn't been tested against measurement."], "values": {"unscreened_plasma_energy_of_free_electrons_eV": 3.42, "least_unscreened_plasma_energy_over_polarisations_eV": 2.36, "polarisation_of_plasmon_and_onset": "along c", "lowest_plasmon_eV": 14.23, "interband_onset_eV": null, "reflectance_percent": {"450 nm": 42, "550 nm": 43, "633 nm": 41, "650 nm": 41}, "permittivity_at_633_nm": {"ε1": 5.5, "ε2": 13}, "interband_ε2": {"0.5 eV": 35, "0.75 eV": 33, "1 eV": 14, "1.25 eV": 9.1, "1.5 eV": 9.1, "2 eV": 13, "3 eV": 12, "5 eV": 8.4}, "colour_CIELAB": {"L*": 71, "a*": 0, "b*": 1, "C*": 1}, "sunlight_absorbed_by_an_opaque_piece_percent": 55, "daylight_through_a_10_nm_film_percent": 33, "width_of_hyperbolic_range_eV": 0.0, "absorption_of_a_small_sphere_in_water_um2_per_um3": {"400 to 700 nm": 14, "700 to 1350 nm": 7.4}, "mean_interband_ε2_from_800_to_2500_nm": 19}, "structure": {"cell": {"a": 8.214, "b": 8.673, "c": 14.228}, "sites": [["Ca", "8f", 0.25, 0.25, 0.25], ["Ca", "8h", 0, 0.2488, 0], ["Ni", "8i", 0, 0, 0.3328], ["Ge", "8i", 0, 0, 0.1734], ["Ge", "16n", 0.239, 0, 0.4132]], "relaxed_in": "r²SCAN", "starting_structure": "a calculated one from the Alexandria database"}, "ground_state": {"method": "r²SCAN", "program": "dft", "energy_above_hull_meV_per_atom": 15, "magnetic_order": "none"}, "notes_on_the_results": {"notes": ["The free electrons' plasma energy is 3.42 eV (3.7 along a, 2.4 along b and 4.0 along c). The plasmon is given for light polarised along c, where the crystal conducts best. That polarisation's ε₁ first rises through zero at 1.36 eV, but with an ε₂ of 11 that is too damped to count as a plasmon. The lowest zero that is sharp, or has little loss, is the plasmon at 14.23 eV.", "Up to 8 eV, the mean ε₂ of the transitions between bands has a local peak of 14 at 2.1 eV. For light polarised along c, the ε₂ of the transitions between bands is already over 1 at 0.3 eV, the lowest energy that is looked at, so no onset is given. A clear window, in which it stays under 1 just above the plasmon, is looked for only where the plasmon lies under 5 eV.", "At 633 nm, by axis, ε is 4.1 + 16i along a, 8.0 + 6.2i along b and 4.4 + 17i along c. Depending on the polarisation, it reflects 47% along a, 30% along b and 47% along c, a contrast of 17 points.", "Between 0.5 and 5 eV, a small sphere of it in water absorbs with its most prominent peak at 1.36 eV, where its cross-section for each volume is 9.9 μm² per μm³ and ε is −2.0 + 11i for the polarisation that absorbs most. By 5 eV that cross-section has risen further, to 55. The sphere's plasmon needs ε₁ near −3.5 and a small ε₂.", "From 3.18 eV to 6.93 eV, ε₁ is negative for one polarisation and positive for another, and that is the widest of several such stretches. But to count as hyperbolic it has to be larger in size than ε₂ in both, and no such range is 0.05 eV wide. Within that stretch it comes nearest at 5.00 eV, where ε is −3.4 + 8.7i along a, 3.2 + 8.2i along b and −3.2 + 8.3i along c."]}, "run_times": {"this_property": ["r²SCAN single point with independent-particle optics (12 atoms, 243 k-points, 184 bands, k·p interpolation between the k-points): 3.5 min on 4 vCPUs (AMD EPYC)."]}}